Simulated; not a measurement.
{"formula": "RuSi", "space_group": "P2_13", "property": "a dopant's or impurity's charge states, levels and formation energy", "of": {"defect": "interstitial C"}, "series": ["Guests between the atoms in RuSi (P2_13)", "C between the atoms in different crystals"], "results": {"r²SCAN": {"method": {"name": "r²SCAN supercell at one k-point, searched from several starting structures in PBEsol, corrected for its size, and set against HSE06's band edges, with the energies of the states that are stable or nearly so from a larger supercell of 160 atoms at four k-points", "program": "VASP 6.6.1 for the supercells and the alignment of the band edges, and our DFT code for the host's permittivities, gap in HSE06 and competing phases, with our own scripts for the search, the relaxations and the size correction", "known_error": "As it's run here, against 10 measured levels of interstitials (all in Si or Ge), this method was 0.08 eV off on average, or 7% of the gap (18% at worst), where guessing mid-gap is 27% off. Any that it didn't find in the gap (2) count as at its edge. That passed our mark. For impurities of all sorts it missed our pass mark in Ge, since it lacked over a fifth of the levels and it often mistook the change from one guest to another: 29 levels were 24% of the gap off on average, and mostly too high. The tests of the method as it's run here weren't blind: the calculation, and our rules for which values count, were refined after results on those cases had been seen, though nothing was fitted to them. Formation energies were checked only for 8 interstitial 3d metals in Si, and were 0.43 eV (16%) from measured ones on average, and mostly too low.", "formation_energies": "They are VASP's, all lowered by 0.04 eV, which is our DFT code's difference from it on single points at a charge of 0, each with its own elements. That is because VASP's PAW files here are lighter."}, "values": {"host_band_gap_in_HSE06_eV": 0.74, "stable_charges": [2, 0], "further_charges_may_be_stable": true, "transition_levels": [{"charges": "+2/0", "above_valence_band_eV": 0.32, "below_conduction_band_eV": 0.42}], "formation_energy_with_fermi_level_at_valence_band_top_eV": {"+4": 3.86, "+3": 3.66, "+2": 3.56, "0": 4.2}, "formation_energy_with_fermi_level_in_mid_gap_eV": 4.2, "growth_for_these_energies": {"favours_the_defect": "most", "chemical_potentials_from_elements_at_0_K_eV": {"C": 0.0}, "in_equilibrium_with": ["elemental C"]}}, "bader_charges": {"method": "Bader's partition of r²SCAN's density in our DFT code, on VASP's structures and spins, in units of e. They are usually much smaller than formal charges.", "by_the_cell's_charge": {"+2": {"guest": -1.8, "nearest_neighbours": [{"element": "Ru", "count": 3, "mean_charge": -0.37, "in_the_perfect_crystal": -0.77}, {"element": "Si", "count": 3, "mean_charge": 1.16, "in_the_perfect_crystal": 0.77}]}, "0": {"guest": -1.95, "nearest_neighbours": [{"element": "Ru", "count": 2, "mean_charge": -0.49, "in_the_perfect_crystal": -0.77}, {"element": "Si", "count": 2, "mean_charge": 1.39, "in_the_perfect_crystal": 0.77}]}}}, "second_code": {"method": "Our DFT code repeated the stable states in r²SCAN as single points on VASP's structures and spins, with its own PAW files and its own energies of the elements. It then searched each for a lower electronic state, with the spin free and the atoms held. The structures, the band edges, any change in a larger supercell and any hydrogen-like estimate are taken from the first calculation, so those aren't checked.", "levels_above_valence_band": {"(+2/0)": {"VASP_eV": 0.32, "dft_eV": 0.33, "difference_as_percent_of_the_gap": 1.9}}, "formation_energy_from_the_elements_in_mid_gap": {"VASP_eV": 4.23, "dft_eV": 4.2, "difference_as_percent": -0.9}, "search_by_charge": {"+2": "It found no state more than 0.05 eV lower.", "0": "It found no state more than 0.05 eV lower."}}}, "HSE06": {"method": {"name": "HSE06 supercell at one k-point, with the atoms relaxed from where r²SCAN left them after a search in PBEsol, and corrected for its size, with r²SCAN's changes of energy in a larger supercell of 160 atoms at four k-points", "program": "Our DFT code, after the semilocal runs in VASP 6.6.1, with our own scripts for the search, the relaxations and the size correction", "known_error": "As it's run here, against 9 measured levels of interstitials (all in Si or Ge), this method was 0.13 eV off on average, or 12% of the gap (28% at worst), where guessing mid-gap is 26% off. Any that it didn't find in the gap (2) count as at its edge. That missed our pass mark, since it lacked over a fifth of the levels. It gave no value for 1 more. For impurities of all sorts it missed our pass mark in Ge, since it lacked over a fifth of the levels and it often mistook the change from one guest to another: 30 levels were 24% of the gap off on average, and mostly too high. The tests of the method as it's run here weren't blind: the calculation, and our rules for which values count, were refined after results on those cases had been seen, though nothing was fitted to them."}, "values": {"host_band_gap_eV": 0.74, "stable_charges": [2, 0], "further_charges_may_be_stable": true, "transition_levels": [{"charges": "+2/0", "above_valence_band_eV": 0.21, "below_conduction_band_eV": 0.53}]}}, "DD-RSH-CAM": {"method": {"name": "DD-RSH-CAM supercell at one k-point, with the atoms relaxed from where r²SCAN left them after a search in PBEsol, and corrected for its size, with r²SCAN's changes of energy in a larger supercell of 160 atoms at four k-points", "program": "Our DFT code, after the semilocal runs in VASP 6.6.1, with our own scripts for the search, the relaxations and the size correction", "known_error": "As it's run here, against 9 measured levels of interstitials (all in Si or Ge), this method was 0.23 eV off on average, or 20% of the gap (54% at worst), and mostly too high, where guessing mid-gap is 26% off. Any that it didn't find in the gap (2) count as at its edge. That missed our pass mark, since it lacked over a fifth of the levels. It gave no value for 1 more. For impurities of all sorts it missed our pass mark in Ge, since it lacked over a fifth of the levels and it often mistook the change from one guest to another: 30 levels were 23% of the gap off on average, and mostly too high. The tests of the method as it's run here weren't blind: the calculation, and our rules for which values count, were refined after results on those cases had been seen, though nothing was fitted to them."}, "values": {"host_band_gap_eV": 0.47, "stable_charges": [2, 0], "further_charges_may_be_stable": true, "transition_levels": [{"charges": "+2/0", "above_valence_band_eV": 0.09, "below_conduction_band_eV": 0.37}]}}}, "agreement": "The functionals r²SCAN, HSE06 and DD-RSH-CAM agree that this defect can turn positive (a donor level), and that it is stable at a charge of +2 and 0. A level counts here however deep it is, and needn't dope the crystal. Further charges may be stable in each. The one level that can be compared is (+2/0): r²SCAN, HSE06 and DD-RSH-CAM put it 43%, 28% and 19% of the way up their gaps, and differ by 24% of the gap. These results aren't independent: the hybrids start from r²SCAN's structures and spins, or from each other's, and try no other charge, and r²SCAN takes HSE06's band edges.", "formation_energy_from_the_elements_in_mid_gap": {"about": "The guest comes from its element at 0 K, and any atom that it replaces returns to its own, so no compound limits their chemical potentials. The Fermi level is in the middle of HSE06's gap, and each method has its own lowest charge there. The elements have r²SCAN's structures and magnetic orders in each method, but for weak moments and moves worth under 0.05 eV, and any change that r²SCAN found in a larger supercell is added in each. Unless it's noted otherwise, the r²SCAN and rev-vdW-DF2 values are VASP's, shifted by our DFT code's difference from it on single points in r²SCAN. The HSE06 value comes from the same code and supercells as its levels, with no dispersion forces. The rev-vdW-DF2 value comes from single points in VASP on r²SCAN's structures and spins, at each charge within 0.5 eV of the lowest in r²SCAN. HSE06's and rev-vdW-DF2's formation energies haven't been checked against measurements.", "r²SCAN": {"program": "VASP, shifted towards our DFT code", "charge": 0, "energy_eV": 4.2}, "HSE06": {"program": "our DFT code", "charge": 0, "energy_eV": 4.39, "by_charge_with_fermi_level_at_valence_band_top_eV": {"+2": 3.96, "0": 4.39}}, "rev-vdW-DF2": {"program": "VASP, shifted towards our DFT code", "charge": 0, "energy_eV": 3.98}, "agreement": {"on_the_sign": "they agree", "spread_eV": 0.41, "spread_as_percent_of_the_mean_size": 10}}, "explaining_quantities": {"about": "These are for the first supercell, and the charges that came out stable, except those whose energy is only an estimate. Each functional relaxes from the last one's structure, and stops once it's predicted to gain under 8 meV more (16 in r²SCAN, after its first step), so distances may be a few hundredths of an Å off its own minimum, or still the last one's. One k-point can split bonds that should be equal, by as much as 6% for a soft centre in a narrow gap, and so a splitting of that size doesn't show a real distortion. A guest's move off its site may be false too. Orbitals are Kohn–Sham ones at the supercell's one k-point, which misses the band edges, and count from that functional's own valence-band top with no correction for the cell's charge, so they aren't transition levels. The nearest atoms needn't all be bonded.", "host_band_edges_on_r²SCAN's_structure_with_the_mean_potentials_aligned": {"r²SCAN": {"valence_band_top_eV": 0.0, "conduction_band_bottom_eV": 0.29}, "HSE06": {"valence_band_top_eV": -0.31, "conduction_band_bottom_eV": 0.43}}, "host_static_permittivity_in_r²SCAN_principal_values": [49.6, 49.6, 49.6], "r²SCAN": {"moments_and_shares": "within VASP's atomic spheres", "by_charge": {"+2": {"no_atom_moved_in_this_functional": true, "nearest_atoms_Å": {"Si": [1.99, 1.99, 2.02], "Ru": [2.01, 2.01, 2.01]}, "largest_move_of_a_host_atom_Å": 0.19, "the_cell's_moment_μB": 0, "highest_filled_orbital": {"eV": -0.03, "percent_on_the_guest": 5}, "lowest_empty_orbital": {"eV": 0.19, "percent_on_the_guest": 0}}, "0": {"nearest_atoms_Å": {"Si": [1.79, 1.82], "Ru": [1.95, 2.13, 2.2]}, "largest_move_of_a_host_atom_Å": 0.49, "the_cell's_moment_μB": 0, "highest_filled_orbital": {"eV": 0.01, "percent_on_the_guest": 2}, "lowest_empty_orbital": {"eV": 0.22, "percent_on_the_guest": 1}}}}, "HSE06": {"moments_and_shares": "Hirshfeld's and Voronoi's, in our DFT code", "by_charge": {"+3": {"is_settled": false, "nearest_atoms_Å": {"Ru": [1.98, 1.99, 1.99], "Si": [2.01, 2.02, 2.05]}, "largest_move_of_a_host_atom_Å": 0.21, "the_cell's_moment_μB": 1, "moment_on_the_guest_μB": 0.19, "highest_filled_orbital": {"eV": -0.18, "percent_on_the_guest": 8}, "lowest_empty_orbital": {"eV": 0.45, "percent_on_the_guest": 14}}, "+2": {"nearest_atoms_Å": {"Si": [1.98, 1.98, 2.01], "Ru": [2.0, 2.0, 2.01]}, "largest_move_of_a_host_atom_Å": 0.19, "the_cell's_moment_μB": 0, "highest_filled_orbital": {"eV": -0.07, "percent_on_the_guest": 10}, "lowest_empty_orbital": {"eV": 0.65, "percent_on_the_guest": 1}}, "0": {"nearest_atoms_Å": {"Si": [1.77, 1.81], "Ru": [1.94, 2.14, 2.2]}, "largest_move_of_a_host_atom_Å": 0.47, "the_cell's_moment_μB": 0, "highest_filled_orbital": {"eV": -0.08, "percent_on_the_guest": 3}, "lowest_empty_orbital": {"eV": 0.67, "percent_on_the_guest": 1}}}}, "DD-RSH-CAM": {"moments_and_shares": "Hirshfeld's and Voronoi's, in our DFT code", "by_charge": {"+2": {"nearest_atoms_Å": {"Si": [1.98, 1.99, 2.02], "Ru": [2.0, 2.01, 2.01]}, "largest_move_of_a_host_atom_Å": 0.19, "the_cell's_moment_μB": 0, "highest_filled_orbital": {"eV": -0.05, "percent_on_the_guest": 8}, "lowest_empty_orbital": {"eV": 0.37, "percent_on_the_guest": 1}}, "0": {"nearest_atoms_Å": {"Si": [1.78, 1.82], "Ru": [1.95, 2.14, 2.2]}, "largest_move_of_a_host_atom_Å": 0.48, "the_cell's_moment_μB": 0, "highest_filled_orbital": {"eV": -0.04, "percent_on_the_guest": 3}, "lowest_empty_orbital": {"eV": 0.4, "percent_on_the_guest": 1}}}}}, "structure": {"host": {"relaxed_in": "r²SCAN", "relaxed_by": "our DFT code", "cell": {"a": 4.705}, "sites": [["Ru", "4a", 0.1206, 0.1206, 0.1206], ["Si", "4a", 0.4124, 0.4124, 0.4124]], "starting_structure": "a calculated one from the Materials Project"}, "defect_in_r²SCAN": {"supercell_vectors_Å": [[0.0, -4.705, -9.41], [-9.41, 0.0, 4.705], [-4.705, 9.41, 0.0]], "the_16_nearest_atoms_from_the_guest_by_charge_Å": {"+2": [["Si", 0.84, -1.64, 0.74], ["Si", -0.75, -0.81, -1.66], ["Ru", 0.53, 0.72, 1.8], ["Ru", -1.81, -0.52, 0.7], ["Ru", -0.69, 1.81, -0.54], ["Si", 1.65, 0.8, -0.85], ["Si", -1.71, 1.72, 1.7], ["Ru", 1.72, -1.7, -1.74], ["Ru", -0.67, -2.93, -0.57], ["Ru", 2.95, -0.54, 0.68], ["Ru", 0.57, 0.71, -2.97], ["Si", -0.8, -0.7, 3.19], ["Si", -3.2, 0.82, -0.74], ["Si", 0.72, 3.23, 0.78], ["Ru", -2.98, -1.64, -1.69], ["Ru", 1.68, -1.66, 2.99]], "0": [["Si", -0.97, 1.02, -1.1], ["Si", 0.92, -0.19, 1.55], ["Ru", -0.84, -1.76, 0.08], ["Ru", 1.87, -0.19, -1.0], ["Ru", -1.6, 0.74, 1.31], ["Si", 1.66, 2.21, -0.04], ["Si", 1.63, -2.47, -0.05], ["Ru", -2.95, -0.29, -1.06], ["Ru", 0.73, 2.12, -2.3], ["Ru", -0.57, 3.19, 0.09], ["Ru", 0.69, 2.07, 2.49], ["Si", -1.54, -1.72, -2.37], ["Si", 0.85, -0.14, -3.22], ["Si", -1.58, -1.78, 2.37], ["Ru", 3.06, 0.84, 1.36], ["Ru", 0.71, -2.63, -2.25]]}}}, "notes": {"on all the methods": ["Charges from +4 to 0 were calculated, in a supercell of 72 atoms whose images lie 10.5 Å apart. There, at one mean-value k-point, away from Γ, VASP relaxed 87 defect structures with PBEsol, and then, with r²SCAN, the best at each charge that the defect held. A relaxation stops, often at its first step in the second functional, once it is predicted to gain under 4 meV more in the first or 8 meV in the second (16 after its first step), and that gain is counted. One that runs out of steps may have up to 50 meV left. The size correction (after Kumagai and Oba) uses a static permittivity of 50. Across a direct gap of only 0.43 eV that permittivity may be too large, and so the correction too small. Of the structures in PBEsol, 48 began from random places, at charges of +4, +3, +2 and 0, and 29 of these came to no usable end. Where PBEsol left other forms near the best there, the lowest few were relaxed in r²SCAN too. Last, two in PBEsol began from the best structure of a nearby charge. That stage found no clearly lower state that is counted.", "Only its likeliest places and some random ones were calculated, so a lower one may have been missed.", "A guest that takes a host atom's site, and leaves that atom between the others, can count as this defect too, but the search often misses such forms. The values aren't compared with those of the two as separate defects, which may cost less.", "Only the nearest neighbours are listed, so longer bonds may be left out.", "Every value leaves out spin–orbit coupling, which in r²SCAN narrows the host's gap by 0.07 eV (25%).", "The host was relaxed with its symmetry kept. On a coarser k-mesh that both codes took, VASP's gap with the supercell's PAW files differs from our DFT code's in HSE06 by −0.002 eV (−0.3%), and in DD-RSH-CAM by −0.002 eV (−0.4%).", "DD-RSH-CAM's share of exact exchange comes from the electronic permittivity in r²SCAN, and wasn't made self-consistent. Fitted to the screening in the random-phase approximation on r²SCAN's bands, its inverse range is 1.54 Å⁻¹.", "The search can still miss a lower structure. In 91 settled defects of a random sample, twelve further random starting structures at each charge that they held lowered the least energy at some Fermi level by over 0.1 eV in 11, in r²SCAN's first supercell. The median of those falls was 0.4 eV (17% of the gap), and the largest 1.9 eV. Counting unstable charges too, 27 of 424 states fell by over 0.1 eV. This record's values include no such further random structures.", "To scale any error here, 0.1 eV is 13% of this crystal's gap in HSE06. The tests and other runs of ours that the methods' notes cite mostly used earlier builds of the programs."], "on r²SCAN": ["Aligned by the mean electrostatic potential, HSE06's valence-band top lies 0.31 eV below r²SCAN's, and its conduction-band bottom 0.14 eV above r²SCAN's, whose gap is 0.29 eV with the supercell's settings. Unless it is said below, a deep level stays put while those edges move, so its depth changes by that edge's shift.", "With r²SCAN, VASP also relaxed the states that are stable or nearly so in a larger supercell, of 160 atoms whose images lie 14.1 Å apart, and corrected them likewise. That changed their energies by −0.02 eV at +4, −0.01 eV at +3, −0.03 eV at +2 and −0.02 eV at 0. In that cell they and the perfect crystal were last relaxed with four k-points in place of one, which by itself changed their energies by up to 0.02 eV, except that a state with a trapped or a widely spread carrier kept one, and takes that change from a state without it. The results include those changes, while the structures are the first cell's. Any other charge takes the change of the nearest one that was repeated. Counting from the valence-band top, the first cell alone gave (+2/0) at 0.31 eV.", "The level (+2/0) takes more than one electron at once (negative U), and there the charge +1 lies at most 0.32 eV higher (as 0 with a free hole).", "At a charge of +2, it has 3 Si at 1.99 to 2.02 Å and 3 Ru at 2.01 Å. At a charge of 0, it has 2 Si at 1.79 to 1.82 Å and 2 Ru at 1.95 to 2.13 Å.", "No run was made at a negative charge, since the search stops where PBEsol shows no level of the defect's own for more electrons, so such a state isn't ruled out.", "At a charge of +4 and +3, where it isn't stable, the last carriers may be the band's own, which only so small a cell holds near the defect.", "The chemical potentials rest on energies at 0 K in r²SCAN, by our DFT code, of the elements, the host and any competing phases, each relaxed within its symmetry and searched for lower magnetic states in small cells. Those phases were picked from lists of known and predicted crystals by earlier calculations and learned potentials' estimates, so one may have been missed. Unmeasured cells that seem to be only the host with a little of the guest weren't counted."], "on HSE06": ["Our DFT code then relaxed the perfect cell and four of the defect's structures in HSE06, on the same lattice. The perfect cell's atoms moved by up to 0.02 Å, which gained 0.09 eV, and the defect's structures were given the same moves beforehand. The valence-band top and the gap of 0.74 eV are HSE06's by our DFT code for the crystal's own cell, whose atoms were relaxed likewise, but on a k-mesh and with its symmetry kept. That hardly changed the gap.", "A charge of +3 isn't counted, since its last carriers may belong to the host, and stay near the defect only in so small a cell. But it may be a real state of the defect.", "At each structure's end our DFT code searched for a lower electronic state, with the net spin free. The atoms were held in that search, so it can miss a state that is lower only once they have moved. For the states that count it found none more than 0.03 eV lower.", "With r²SCAN, VASP also relaxed the states that are stable or nearly so in a larger supercell, of 160 atoms whose images lie 14.1 Å apart, and corrected them likewise. That changed their energies by −0.02 eV at +4, −0.01 eV at +3, −0.03 eV at +2 and −0.02 eV at 0. In that cell they and the perfect crystal were last relaxed with four k-points in place of one, which by itself changed their energies by up to 0.02 eV, except that a state with a trapped or a widely spread carrier kept one, and takes that change from a state without it. HSE06 wasn't run in that cell, and its energies at those charges are given the same changes. Any other charge takes the change of the nearest one that was repeated.", "As the Fermi level rises through the gap, the defect's charge seems to go from +3 to +2, then 0. (+3/+2) isn't settled, and came out 0.05 eV above the valence-band top and 0.69 eV below the conduction-band bottom. (+2/0) lies 0.21 eV above the valence-band top and 0.53 eV below the conduction-band bottom. It takes more than one electron at once, and there the charge +1 lies at most 0.21 eV higher (which is what a free hole adds to the charge of 0), so the size of any negative U isn't known. No negative state was found to be stable in the gap.", "Counting from the valence-band top, the study from r²SCAN's energies, in the same gap, has (+2/0) at 0.32 eV.", "At a charge of +2, it has 3 Si at 1.98 to 2.01 Å and 3 Ru at 2.00 Å. At a charge of +3, with one unpaired electron and 34% of the atoms' spin on one C and two Ru, it has 3 Ru at 1.99 Å and 3 Si at 2.01 to 2.05 Å. At a charge of 0, it has 2 Si at 1.77 to 1.81 Å and 2 Ru at 1.94 to 2.14 Å.", "The defect's own relaxation in HSE06 gained 0.05 eV at +4, 0.03 eV at +3, 0.03 eV at +2 and 0.04 eV at 0.", "No run was made at a negative charge, since the search stops where PBEsol shows no level of the defect's own for more electrons, so such a state isn't ruled out. That near the valence-band top, and at so high a charge, (+3/+2) and (+2/0) may not lie in the gap at all, given the error of the correction for the cell's size."], "on DD-RSH-CAM": ["Our DFT code then relaxed the perfect cell and four of the defect's structures in DD-RSH-CAM, on the same lattice. The perfect cell's atoms moved by up to 0.01 Å, which gained 0.03 eV, and the defect's structures were given the same moves beforehand. The valence-band top and the gap of 0.47 eV are DD-RSH-CAM's by our DFT code for the crystal's own cell, whose atoms were relaxed likewise, but on a k-mesh and with its symmetry kept. That hardly changed the gap. DD-RSH-CAM's share of exact exchange falls from 100% at short range to 3% at long range, which is the inverse of the crystal's electronic permittivity, and is half way between at 0.3 Å. Where a band edge is made of d levels whose shell isn't full, DD-RSH-CAM's gap can be far too wide: by 1 to 3 eV in the monoxides from MnO to NiO (Liu et al., 2020, J. Phys.: Condens. Matter 32, 015502). In our tests it is 0.7 eV too wide in TiO₂, whose shell is empty, and in LiCoO₂, whose cobalt has no moment, it is 6.5 eV where HSE06 gives 4.2.", "At each structure's end our DFT code searched for a lower electronic state, with the net spin free. The atoms were held in that search, so it can miss a state that is lower only once they have moved. For the states that count it found none more than 0.03 eV lower.", "With r²SCAN, VASP also relaxed the states that are stable or nearly so in a larger supercell, of 160 atoms whose images lie 14.1 Å apart, and corrected them likewise. That changed their energies by −0.02 eV at +4, −0.01 eV at +3, −0.03 eV at +2 and −0.02 eV at 0. In that cell they and the perfect crystal were last relaxed with four k-points in place of one, which by itself changed their energies by up to 0.02 eV, except that a state with a trapped or a widely spread carrier kept one, and takes that change from a state without it. DD-RSH-CAM wasn't run in that cell, and its energies at those charges are given the same changes. Any other charge takes the change of the nearest one that was repeated.", "As the Fermi level rises through the gap, the defect's charge goes from +2 to 0. (+2/0) lies 0.09 eV above the valence-band top and 0.37 eV below the conduction-band bottom. It takes more than one electron at once, and there the charge +1 lies at most 0.09 eV higher (which is what a free hole adds to the charge of 0), so the size of any negative U isn't known. No negative state was found to be stable in the gap.", "Counting from the valence-band top, the study from r²SCAN's energies, in HSE06's gap of 0.7 eV, has (+2/0) at 0.32 eV. That puts (+2/0) 0.42 eV below HSE06's conduction-band bottom.", "At a charge of +2, it has 3 Si at 1.98 to 2.02 Å and 3 Ru at 2.01 Å. At a charge of 0, it has 2 Si at 1.78 to 1.82 Å and 2 Ru at 1.95 to 2.14 Å.", "The defect's own relaxation in DD-RSH-CAM gained 0.02 eV at +4, 0.01 eV at +3, 0.01 eV at +2 and 0.02 eV at 0.", "No run was made at a negative charge, since the search stops where PBEsol shows no level of the defect's own for more electrons, so such a state isn't ruled out. That near the valence-band top, and at so high a charge, (+2/0) may not lie in the gap at all, given the error of the correction for the cell's size."]}, "run_times": ["HSE06 single point, with a search for lower states, in our DFT code (72 atoms): 494 s on 8 vCPUs (Intel Xeon).", "HSE06 relaxation, with a search for lower states, in our DFT code, 5 runs (72 to 73 atoms): 831 to 1,129 s each on 8 vCPUs (AMD EPYC, Intel Xeon).", "HSE06 band edges of the host in our DFT code, 2 runs (8 atoms): 11 to 20 s each on 16 vCPUs (AMD EPYC).", "HSE06 relaxation of the host's own cell in our DFT code (8 atoms): 15 s on 8 vCPUs (AMD EPYC).", "DD-RSH-CAM single point, with a search for lower states, in our DFT code (72 atoms): 1,260 s on 8 vCPUs (Intel Xeon).", "DD-RSH-CAM relaxation, with a search for lower states, in our DFT code, 5 runs (72 to 73 atoms): 236 to 947 s each on 8 vCPUs (AMD EPYC).", "DD-RSH-CAM band edges of the host in our DFT code, 2 runs (8 atoms): 14 to 92 s each on 16 vCPUs (AMD EPYC, Intel Xeon).", "DD-RSH-CAM relaxation of the host's own cell in our DFT code (8 atoms): 20 s on 8 vCPUs (AMD EPYC).", "HSE06 single point of a reference in our DFT code (4 atoms): 16 s on 8 vCPUs (AMD EPYC).", "r²SCAN single point, with a search for lower states, in our DFT code, 3 runs (72 to 73 atoms): 84 to 191 s each on 8 vCPUs (AMD EPYC).", "r²SCAN single point of a reference in our DFT code (4 atoms): 5 s on 8 vCPUs (AMD EPYC)."]}